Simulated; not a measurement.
{"material": "amorphous Ge₄₇Si₁₃Sb₉Te₃₁", "nominal_atomic_percent": {"Ge": 47.0, "Sb": 9.0, "Si": 13.0, "Te": 31.0}, "how_its_cells_were_made": "A learned potential (a NEP) cooled 6 melts of about 100 atoms (starting temperature 1200 K) at 0.7 K/ps, under 0.3 GPa, and another, PET-MAD, annealed them. VASP, in r²SCAN+rVV10 without spin, then relaxed each glass's atoms and volume at 0 K. The melts were cooled under a load, which was chosen to bring six trial glasses near their measured densities. So fast a quench leaves more disorder than a real glass has, and the composition may really crystallise or unmix.", "cell": "Number 6 of 6. One cell's values scatter about the glass's.", "atoms_in_the_cell": {"Ge": 48, "Sb": 10, "Si": 13, "Te": 32}, "structure": {"method": "A learned potential's quench, last relaxed in r²SCAN+rVV10 by our DFT code.", "cubic_cell_side_angstrom": 14.332, "positions_angstrom": {"Ge": [[2.09, 6.02, 9.61], [13.35, 1.56, 7.37], [5.78, 3.44, 5.97], [4.51, 5.48, 5.44], [6.45, 1.01, 0.62], [5.98, 11.84, 13.86], [11.4, 5.31, 12.01], [4.62, 7.77, 12.82], [2.84, 9.69, 9.25], [5.0, 11.98, 4.63], [3.94, 9.55, 1.77], [4.58, 1.46, 5.12], [2.59, 12.28, 4.03], [6.22, 14.13, 4.35], [5.12, 7.17, 7.09], [12.24, 2.4, 0.35], [3.45, 6.23, 0.01], [5.69, 6.84, 9.43], [13.91, 2.63, 3.49], [12.66, 0.37, 9.4], [5.52, 4.45, 9.83], [13.67, 8.66, 7.31], [0.02, 5.87, 1.54], [0.77, 11.6, 0.24], [0.2, 5.17, 10.95], [2.06, 0.16, 3.02], [1.65, 6.64, 3.26], [4.66, 13.92, 13.97], [10.96, 5.11, 8.01], [8.95, 9.61, 13.15], [9.85, 13.95, 5.17], [12.23, 3.0, 12.31], [13.95, 0.19, 3.5], [11.2, 8.43, 12.89], [9.18, 5.97, 5.61], [2.97, 2.48, 3.49], [0.01, 3.45, 1.23], [9.94, 0.25, 2.8], [7.29, 12.33, 11.81], [11.71, 3.4, 4.11], [5.83, 4.11, 12.32], [1.68, 2.5, 13.92], [12.92, 7.2, 11.32], [3.73, 7.71, 10.51], [7.39, 5.32, 2.31], [0.36, 2.72, 11.75], [3.86, 3.83, 13.9], [1.11, 6.76, 7.39]], "Sb": [[12.45, 7.72, 2.09], [8.09, 11.92, 7.5], [10.15, 2.79, 2.0], [8.15, 7.71, 10.09], [8.9, 11.33, 4.76], [4.35, 11.92, 8.86], [7.69, 0.25, 6.54], [12.08, 13.01, 2.19], [6.86, 0.44, 10.64], [2.07, 14.22, 0.36]], "Si": [[5.83, 10.44, 2.97], [2.05, 5.57, 5.44], [5.72, 11.1, 6.77], [11.79, 12.9, 6.17], [13.84, 13.98, 5.83], [7.59, 13.98, 2.32], [5.51, 6.47, 3.47], [6.53, 8.92, 6.34], [3.72, 7.19, 2.17], [7.23, 11.75, 1.56], [6.62, 8.49, 4.04], [4.41, 9.99, 13.79], [1.89, 10.63, 2.32]], "Te": [[6.17, 10.36, 10.43], [11.89, 5.88, 4.85], [10.99, 2.16, 6.33], [5.3, 3.1, 1.68], [0.29, 9.91, 9.55], [7.73, 2.19, 12.87], [0.62, 0.29, 10.65], [12.83, 9.81, 0.19], [8.92, 7.66, 3.43], [11.55, 12.46, 8.64], [12.82, 14.23, 14.13], [9.77, 11.74, 11.77], [9.34, 4.93, 10.34], [11.59, 10.59, 5.14], [1.19, 3.14, 5.54], [9.5, 10.75, 1.25], [1.02, 6.8, 13.64], [1.08, 12.03, 6.19], [7.21, 3.38, 8.19], [0.45, 8.97, 3.72], [11.76, 7.57, 8.94], [3.75, 0.41, 7.3], [13.42, 4.1, 8.64], [4.23, 0.49, 11.54], [6.94, 6.5, 13.06], [8.8, 8.51, 7.37], [7.89, 3.59, 4.36], [2.34, 10.72, 12.59], [3.2, 3.69, 9.03], [10.76, 1.4, 10.85], [2.94, 8.66, 6.77], [10.58, 6.25, 0.06]]}}, "density": {"method": "The volume that VASP's r²SCAN+rVV10 gave after the learned potential's quench.", "known_error": "It was about 4% under the measured density in 32 chalcogenide glasses and films.", "g_per_cm3": 5.16}, "thermal_conductivity": {"method": "Calculated by the harmonic theory of Allen and Feldman, in r²SCAN+rVV10 without spin, by our plane-wave PAW DFT code. That relaxed the cell's atoms again at its volume, to 0.003 eV/Å, and found its force constants by perturbation theory, at 300 eV and Γ. They were interpolated to 4×4×4 wavevectors. The long-ranged forces of the Born charges are left out in this cell, where the filled and empty levels at that k-point, which may be a defect's, lie within 0.5 eV, and the levels there are smeared by 0.05 eV. A mode's diffusivity sums its couplings to the others by the heat flux, and we gave that sum's delta function a Gaussian's standard deviation of 0.43 meV, which is four spacings of the lower half of the modes. The modes have Bose–Einstein statistics, and the structure is frozen at every temperature. Anharmonicity, the long free paths of sound waves, any electrons' heat and a film's interfaces are left out.", "known_error": "It usually reads low, and it failed its check on changes. For about 35 chalcogenide glasses and films at room temperature, it gave a median of about 0.75 of the measured value, and 0.6 to 1.15 for eight in ten. Most bulk selenides read about 0.7, as did Ge₂Sb₂Te₅, the best-measured film, while one laboratory's films and two Te-rich glasses mostly read high. It followed the changes among bulk Ge–Ga–Se glasses, but among like tellurides it did worse than assuming none. Other temperatures are unchecked, and many such glasses soften or crystallise below 600 K.", "at_300_k_w_per_m_k": 0.164, "along_x_y_and_z_at_300_k_w_per_m_k": [0.153, 0.173, 0.166], "by_temperature_w_per_m_k": {"100 K": 0.147, "150 K": 0.157, "200 K": 0.161, "250 K": 0.163, "300 K": 0.164, "400 K": 0.165, "500 K": 0.166, "600 K": 0.166}}, "run_times": ["r²SCAN+rVV10 relaxation, perturbation theory and Allen–Feldman sums in our DFT code (103 atoms): 901 s on 16 vCPUs (AMD EPYC)."]}